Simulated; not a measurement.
{"formula": "GaF3", "space_group": "R-3c", "property": "effective masses", "method": {"name": "r²SCAN without spin–orbit coupling or phonons, as the bare bands' conductivity masses, averaged over each edge's carriers at 300 K", "program": "The DFT code and BoltzTraP2 26.3.1"}, "notes": ["A carrier's mass is the harmonic mean over directions.", "The distance to the next band is the least at one k-point, among the states within 0.1 eV of the edge.", "Coordinates of k are in the reciprocal axes of the conventional cell.", "The remaining notes are on the crystal's structure and ground state.", "The gap of a halide in r²SCAN is typically 25 to 35% too narrow, by our tests."], "caution": "Some of these results are doubtful; see the notes after them.", "values": {"electron_mass_mₑ": 0.51, "electron_masses_by_direction_mₑ": {"in the ab plane": 0.54, "along c": 0.47}, "electron_density_of_states_mass_mₑ": 0.51, "effective_density_of_conduction_states_at_300_K_per_cm3": 9.2e+18, "conduction_bottom_at": "Γ", "distance_to_the_next_conduction_band_eV": "over 5", "hole_mass_mₑ": 8.6, "hole_masses_by_direction_mₑ": {"in the ab plane": 9.7, "along c": 6.9}, "hole_density_of_states_mass_mₑ": 20, "effective_density_of_valence_states_at_300_K_per_cm3": 2.2e+21, "valence_top_at": "near k = (0.11, 0.11, 0)", "distance_to_the_next_valence_band_eV": 0.0}, "structure": {"cell": {"a": 4.937, "c": 13.103}, "sites": [["Ga", "6b", 0, 0, 0], ["F", "18e", 0.3807, 0, 0.25]], "relaxed_in": "r²SCAN", "starting_structure": "a measured one from the Crystallography Open Database"}, "ground_state": {"method": "r²SCAN", "program": "dft", "energy_above_hull_meV_per_atom": 0, "magnetic_order": "none"}, "notes_on_the_results": {"notes": ["Electrons, whose edge lies at Γ: 0.54 mₑ in the ab plane and 0.47 along c, with a harmonic mean of 0.51. Their density-of-states mass, with all bands and valleys, is 0.51 mₑ. At the edge's own wavevector, the next band lies 6.61 eV higher. Among the states within 0.1 eV of the edge, that vertical distance falls to about 6.21 eV."], "on_the_method": {"known_error": "We have no test on bands as narrow as its holes', whose masses depend strongly on the functional, and whose real carriers often hop as small polarons, while in our tests the electrons' masses of 12 semiconductors were 8% off HSE06's."}}, "run_times": {"this_property": ["r²SCAN single point with band energies, 6 runs (8 atoms, 100 k-points): from 3 s (bands at 85 k-points) to 16 s (bands at 320 k-points) on 4 vCPUs (AMD EPYC), summing to 37 s.", "BoltzTraP2, band interpolation and Boltzmann transport (8 atoms, 7 bands, 423 irreducible k-points): 7 s on 4 vCPUs (AMD EPYC).", "Together these used 2.9 vCPU-minutes."]}}